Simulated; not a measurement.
{"material": "amorphous Ge₀.₆Mg₀.₄O₁.₃₇N₀.₁₅ on GaN", "family": "amorphous insulators on GaN and silicon carbide", "design": {"channel": "GaN", "host": "Ge", "guest": "Mg", "share": 0.4, "nitrogen": 0.1}, "what": "one periodic stack of amorphous Ge₀.₆Mg₀.₄O₁.₃₇N₀.₁₅ and GaN(0001), with two interfaces", "formula": "Ga120Mg20Ge30H18N128O77", "method": "Quenched from the melt with the learned potential PET-MAD, and partly relaxed in r²SCAN with the channel's inner planes held. The barriers use this stack's line-up, HSE06 edges for the channel, and dielectric-dependent PBE0 edges for the vibrating glass. The channel is two mirrored halves, whose backs are capped with hydrogen and face each other across a gap.", "check_against_measurements": {"summary": "Barriers for holes were compared with 18 photoemission values from three groups, mostly of simple oxides on GaN. A change of insulator within one group's values was 0.63 eV off, against 1.03 eV for predicting no change, but among the metal oxides alone it was hardly better than predicting no change. Barriers for electrons failed the same check (1.6 eV off, no better than no change), and oxynitrides, the interface's own dipole and the other properties are unchecked.", "properties": {"barrier for holes": {"bar": "missed, with an error in a change of 0.63 eV, where 0.5 was allowed and predicting no change gives 1.03", "least_change_taken_as_resolved": "0.65 eV"}}, "failed": {"barrier for electrons": "an error in a change of 1.63 eV, against a bar of 0.50 and 1.60 for predicting no change"}}, "known_limit": "Against 12 measured cases on GaN and SiC, ten of this method's conduction edges were within about 0.8 eV, as often high as low. MgO's was about 3 eV too low, and that of an oxide of Al and Ti 1.5 eV too high. So a change in the barrier for electrons between insulators was no better than predicting none.", "caveats": ["By our own rule, a cell is partly crystallised if its cations' strongest Bragg peak is over half a perfect crystal's. Glassy ones have 0.15 to 0.4 of it, and some lie between.", "The hybrid's gaps of these glasses can miss those of real films by about 2 eV either way. Silica's is 9.9 eV against a measured 8.9 (Afanas'ev and Stesmans, 2000), and MgO's barriers on GaN are 2.3 eV for holes and 0.1 for electrons, against a measured 1.2 and 2.8 (Supardan and colleagues, 2019)."], "quench_ps": 13.8, "partly_crystallised": false, "strongest_bragg_peak_of_the_cations": 0.216, "barriers_ev": {"electrons": 0.936, "holes": 1.407}, "r2scan_gap_at_one_k_point_ev": 1.57, "largest_force_left_ev_angstrom": 0.057, "structure_from_learned_potential": {"lattice_angstrom": [[9.567, 5.524, 0.0], [-9.567, 5.524, 0.0], [0.0, 0.0, 47.47]], "sites_fractional": [["Ga", 0.9992, 0.4963, 0.5883], ["Ga", 0.165, 0.8284, 0.5896], ["Ga", 0.9995, 0.9979, 0.5885], ["Ga", 0.1713, 0.3341, 0.5928], ["Ga", 0.3388, 0.6605, 0.5928], ["Ga", 0.3223, 0.1534, 0.5926], ["Ga", 0.4989, 0.4964, 0.5921], ["Ga", 0.665, 0.8317, 0.5919], ["Ga", 0.4973, 0.0017, 0.5886], ["Ga", 0.6671, 0.3296, 0.5897], ["Ga", 0.831, 0.6627, 0.5904], ["Ga", 0.8384, 0.1655, 0.5891], ["N", 0.1708, 0.6631, 0.5783], ["N", 0.3276, 0.9944, 0.5758], ["N", 0.1644, 0.1654, 0.577], ["N", 0.3363, 0.4987, 0.5768], ["N", 0.4995, 0.833, 0.5786], ["N", 0.4956, 0.3242, 0.5795], ["N", 0.6653, 0.6659, 0.5782], ["N", 0.8308, 0.9949, 0.5769], ["N", 0.6705, 0.1655, 0.5771], ["N", 0.8313, 0.4963, 0.5764], ["N", 0.9976, 0.8289, 0.577], ["N", 0.0027, 0.3321, 0.5768], ["Ga", 0.1684, 0.6666, 0.5366], ["Ga", 0.3321, 0.9999, 0.5356], ["Ga", 0.167, 0.1676, 0.5364], ["Ga", 0.3334, 0.4998, 0.5365], ["Ga", 0.4997, 0.8324, 0.5368], ["Ga", 0.4985, 0.332, 0.5372], ["Ga", 0.666, 0.6665, 0.5368], ["Ga", 0.8326, 0.9988, 0.5359], ["Ga", 0.6676, 0.1668, 0.5358], ["Ga", 0.833, 0.4997, 0.5356], ["Ga", 0.9997, 0.8326, 0.536], ["Ga", 0.0014, 0.3331, 0.5361], ["N", 0.0, 0.5, 0.5229], ["N", 0.1667, 0.8333, 0.5229], ["N", 0.0, 0.0, 0.5229], ["N", 0.1667, 0.3333, 0.5229], ["N", 0.3333, 0.6667, 0.5229], ["N", 0.3333, 0.1667, 0.5229], ["N", 0.5, 0.5, 0.5229], ["N", 0.6667, 0.8333, 0.5229], ["N", 0.5, 0.0, 0.5229], ["N", 0.6667, 0.3333, 0.5229], ["N", 0.8333, 0.6667, 0.5229], ["N", 0.8333, 0.1667, 0.5229], ["Ga", 0.0, 0.5, 0.4816], ["Ga", 0.1667, 0.8333, 0.4816], ["Ga", 0.0, 0.0, 0.4816], ["Ga", 0.1667, 0.3333, 0.4816], ["Ga", 0.3333, 0.6667, 0.4816], ["Ga", 0.3333, 0.1667, 0.4816], ["Ga", 0.5, 0.5, 0.4816], ["Ga", 0.6667, 0.8333, 0.4816], ["Ga", 0.5, 0.0, 0.4816], ["Ga", 0.6667, 0.3333, 0.4816], ["Ga", 0.8333, 0.6667, 0.4816], ["Ga", 0.8333, 0.1667, 0.4816], ["N", 0.1667, 0.6667, 0.4681], ["N", 0.3333, 1.0, 0.4681], ["N", 0.1667, 0.1667, 0.4681], ["N", 0.3333, 0.5, 0.4681], ["N", 0.5, 0.8333, 0.4681], ["N", 0.5, 0.3333, 0.4681], ["N", 0.6667, 0.6667, 0.4681], ["N", 0.8333, 1.0, 0.4681], ["N", 0.6667, 0.1667, 0.4681], ["N", 0.8333, 0.5, 0.4681], ["N", 0.0, 0.8333, 0.4681], ["N", 1.0, 0.3333, 0.4681], ["Ga", 0.1667, 0.6667, 0.4269], ["Ga", 0.3333, 1.0, 0.4269], ["Ga", 0.1667, 0.1667, 0.4269], ["Ga", 0.3333, 0.5, 0.4269], ["Ga", 0.5, 0.8333, 0.4269], ["Ga", 0.5, 0.3333, 0.4269], ["Ga", 0.6667, 0.6667, 0.4269], ["Ga", 0.8333, 1.0, 0.4269], ["Ga", 0.6667, 0.1667, 0.4269], ["Ga", 0.8333, 0.5, 0.4269], ["Ga", 0.0, 0.8333, 0.4269], ["Ga", 1.0, 0.3333, 0.4269], ["N", 0.0, 0.5, 0.4134], ["N", 0.1667, 0.8333, 0.4134], ["N", 0.0, 0.0, 0.4134], ["N", 0.1667, 0.3333, 0.4134], ["N", 0.3333, 0.6667, 0.4134], ["N", 0.3333, 0.1667, 0.4134], ["N", 0.5, 0.5, 0.4134], ["N", 0.6667, 0.8333, 0.4134], ["N", 0.5, 0.0, 0.4134], ["N", 0.6667, 0.3333, 0.4134], ["N", 0.8333, 0.6667, 0.4134], ["N", 0.8333, 0.1667, 0.4134], ["Ga", 0.0, 0.5, 0.3722], ["Ga", 0.1667, 0.8333, 0.3722], ["Ga", 0.0, 0.0, 0.3722], ["Ga", 0.1667, 0.3333, 0.3722], ["Ga", 0.3333, 0.6667, 0.3722], ["Ga", 0.3333, 0.1667, 0.3722], ["Ga", 0.5, 0.5, 0.3722], ["Ga", 0.6667, 0.8333, 0.3722], ["Ga", 0.5, 0.0, 0.3722], ["Ga", 0.6667, 0.3333, 0.3722], ["Ga", 0.8333, 0.6667, 0.3722], ["Ga", 0.8333, 0.1667, 0.3722], ["N", 0.1667, 0.6667, 0.3587], ["N", 0.3333, 1.0, 0.3587], ["N", 0.1667, 0.1667, 0.3587], ["N", 0.3333, 0.5, 0.3587], ["N", 0.5, 0.8333, 0.3587], ["N", 0.5, 0.3333, 0.3587], ["N", 0.6667, 0.6667, 0.3587], ["N", 0.8333, 1.0, 0.3587], ["N", 0.6667, 0.1667, 0.3587], ["N", 0.8333, 0.5, 0.3587], ["N", 0.0, 0.8333, 0.3587], ["N", 1.0, 0.3333, 0.3587], ["H", 0.3333, 1.0, 0.3372], ["H", 0.1667, 0.1667, 0.3372], ["H", 0.3333, 0.5, 0.3372], ["H", 0.5, 0.8333, 0.3372], ["H", 0.6667, 0.6667, 0.3372], ["H", 0.6667, 0.1667, 0.3372], ["H", 0.8333, 0.5, 0.3372], ["H", 0.0, 0.8333, 0.3372], ["H", 1.0, 0.3333, 0.3372], ["Ga", 0.0057, 0.5026, 0.0058], ["Ga", 0.1768, 0.836, 0.9982], ["Ga", 0.9862, 0.9919, 0.9982], ["Ga", 0.173, 0.3294, 0.0019], ["Ga", 0.3428, 0.6658, 0.0025], ["Ga", 0.3396, 0.1738, 0.9973], ["Ga", 0.5064, 0.5044, 0.0019], ["Ga", 0.6926, 0.8449, 0.9998], ["Ga", 0.508, 0.0011, 0.9984], ["Ga", 0.6695, 0.3342, 0.0018], ["Ga", 0.8371, 0.6725, 0.9976], ["Ga", 0.8433, 0.1786, 0.998], ["N", 0.1744, 0.6697, 0.0139], ["N", 0.3421, 0.006, 0.0118], ["N", 0.1644, 0.157, 0.0123], ["N", 0.3368, 0.4964, 0.0147], ["N", 0.5138, 0.8377, 0.0125], ["N", 0.5034, 0.3353, 0.0145], ["N", 0.6747, 0.6715, 0.0144], ["N", 0.8406, 0.018, 0.0156], ["N", 0.6708, 0.1683, 0.0129], ["N", 0.8389, 0.5045, 0.0132], ["N", 0.0071, 0.8336, 0.0115], ["N", 0.0111, 0.3396, 0.0145], ["Ga", 0.1685, 0.6687, 0.0554], ["Ga", 0.3351, 0.0018, 0.0535], ["Ga", 0.1661, 0.1636, 0.0539], ["Ga", 0.3338, 0.4991, 0.0555], ["Ga", 0.5037, 0.8356, 0.0541], ["Ga", 0.4995, 0.3328, 0.0549], ["Ga", 0.6681, 0.6679, 0.0548], ["Ga", 0.8345, 0.0025, 0.0553], ["Ga", 0.6673, 0.1659, 0.0541], ["Ga", 0.8328, 0.5012, 0.055], ["Ga", 0.0009, 0.8335, 0.0534], ["Ga", 0.0004, 0.332, 0.0555], ["N", 0.0, 0.5, 0.0682], ["N", 0.1667, 0.8333, 0.0682], ["N", 0.0, 0.0, 0.0682], ["N", 0.1667, 0.3333, 0.0682], ["N", 0.3333, 0.6667, 0.0682], ["N", 0.3333, 0.1667, 0.0682], ["N", 0.5, 0.5, 0.0682], ["N", 0.6667, 0.8333, 0.0682], ["N", 0.5, 0.0, 0.0682], ["N", 0.6667, 0.3333, 0.0682], ["N", 0.8333, 0.6667, 0.0682], ["N", 0.8333, 0.1667, 0.0682], ["Ga", 0.0, 0.5, 0.1094], ["Ga", 0.1667, 0.8333, 0.1094], ["Ga", 0.0, 0.0, 0.1094], ["Ga", 0.1667, 0.3333, 0.1094], ["Ga", 0.3333, 0.6667, 0.1094], ["Ga", 0.3333, 0.1667, 0.1094], ["Ga", 0.5, 0.5, 0.1094], ["Ga", 0.6667, 0.8333, 0.1094], ["Ga", 0.5, 0.0, 0.1094], ["Ga", 0.6667, 0.3333, 0.1094], ["Ga", 0.8333, 0.6667, 0.1094], ["Ga", 0.8333, 0.1667, 0.1094], ["N", 0.1667, 0.6667, 0.1229], ["N", 0.3333, 1.0, 0.1229], ["N", 0.1667, 0.1667, 0.1229], ["N", 0.3333, 0.5, 0.1229], ["N", 0.5, 0.8333, 0.1229], ["N", 0.5, 0.3333, 0.1229], ["N", 0.6667, 0.6667, 0.1229], ["N", 0.8333, 1.0, 0.1229], ["N", 0.6667, 0.1667, 0.1229], ["N", 0.8333, 0.5, 0.1229], ["N", 0.0, 0.8333, 0.1229], ["N", 1.0, 0.3333, 0.1229], ["Ga", 0.1667, 0.6667, 0.1641], ["Ga", 0.3333, 1.0, 0.1641], ["Ga", 0.1667, 0.1667, 0.1641], ["Ga", 0.3333, 0.5, 0.1641], ["Ga", 0.5, 0.8333, 0.1641], ["Ga", 0.5, 0.3333, 0.1641], ["Ga", 0.6667, 0.6667, 0.1641], ["Ga", 0.8333, 1.0, 0.1641], ["Ga", 0.6667, 0.1667, 0.1641], ["Ga", 0.8333, 0.5, 0.1641], ["Ga", 0.0, 0.8333, 0.1641], ["Ga", 1.0, 0.3333, 0.1641], ["N", 0.0, 0.5, 0.1776], ["N", 0.1667, 0.8333, 0.1776], ["N", 0.0, 0.0, 0.1776], ["N", 0.1667, 0.3333, 0.1776], ["N", 0.3333, 0.6667, 0.1776], ["N", 0.3333, 0.1667, 0.1776], ["N", 0.5, 0.5, 0.1776], ["N", 0.6667, 0.8333, 0.1776], ["N", 0.5, 0.0, 0.1776], ["N", 0.6667, 0.3333, 0.1776], ["N", 0.8333, 0.6667, 0.1776], ["N", 0.8333, 0.1667, 0.1776], ["Ga", 0.0, 0.5, 0.2188], ["Ga", 0.1667, 0.8333, 0.2188], ["Ga", 0.0, 0.0, 0.2188], ["Ga", 0.1667, 0.3333, 0.2188], ["Ga", 0.3333, 0.6667, 0.2188], ["Ga", 0.3333, 0.1667, 0.2188], ["Ga", 0.5, 0.5, 0.2188], ["Ga", 0.6667, 0.8333, 0.2188], ["Ga", 0.5, 0.0, 0.2188], ["Ga", 0.6667, 0.3333, 0.2188], ["Ga", 0.8333, 0.6667, 0.2188], ["Ga", 0.8333, 0.1667, 0.2188], ["N", 0.1667, 0.6667, 0.2323], ["N", 0.3333, 1.0, 0.2323], ["N", 0.1667, 0.1667, 0.2323], ["N", 0.3333, 0.5, 0.2323], ["N", 0.5, 0.8333, 0.2323], ["N", 0.5, 0.3333, 0.2323], ["N", 0.6667, 0.6667, 0.2323], ["N", 0.8333, 1.0, 0.2323], ["N", 0.6667, 0.1667, 0.2323], ["N", 0.8333, 0.5, 0.2323], ["N", 0.0, 0.8333, 0.2323], ["N", 1.0, 0.3333, 0.2323], ["H", 0.3333, 1.0, 0.2538], ["H", 0.1667, 0.1667, 0.2538], ["H", 0.3333, 0.5, 0.2538], ["H", 0.5, 0.8333, 0.2538], ["H", 0.6667, 0.6667, 0.2538], ["H", 0.6667, 0.1667, 0.2538], ["H", 0.8333, 0.5, 0.2538], ["H", 0.0, 0.8333, 0.2538], ["H", 1.0, 0.3333, 0.2538], ["O", 0.9991, 0.8142, 0.9144], ["Mg", 0.4518, 0.4286, 0.8879], ["Mg", 0.7992, 0.9195, 0.7157], ["N", 0.8589, 0.2311, 0.9602], ["O", 0.8908, 0.5525, 0.6788], ["O", 0.1224, 0.8105, 0.8411], ["O", 0.5286, 0.5242, 0.9637], ["O", 0.1142, 0.9267, 0.7426], ["O", 0.2677, 0.9729, 0.7954], ["O", 0.9508, 0.856, 0.7947], ["O", 0.5871, 0.602, 0.8653], ["O", 0.9854, 0.4958, 0.628], ["Mg", 0.927, 0.2685, 0.82], ["O", 0.5772, 0.8153, 0.7029], ["Mg", 0.0141, 0.3429, 0.6495], ["O", 0.5044, 0.8114, 0.8616], ["O", 0.6716, 0.4414, 0.7124], ["Ge", 0.0374, 0.9858, 0.7663], ["O", 0.371, 0.6739, 0.9651], ["Mg", 0.0178, 0.7518, 0.8775], ["Ge", 0.229, 0.3345, 0.7803], ["O", 0.4721, 0.0473, 0.6244], ["N", 0.0535, 0.6614, 0.7861], ["Mg", 0.3276, 0.3689, 0.7196], ["O", 0.5772, 0.212, 0.9083], ["Mg", 0.8364, 0.8043, 0.9349], ["O", 0.3709, 0.2331, 0.9599], ["Ge", 0.4089, 0.1154, 0.8951], ["Ge", 0.7486, 0.1431, 0.6939], ["Ge", 0.6879, 0.5876, 0.73], ["O", 0.3613, 0.9154, 0.7279], ["Mg", 0.1154, 0.5616, 0.755], ["Ge", 0.6484, 0.484, 0.9501], ["O", 0.4378, 0.0575, 0.8604], ["O", 0.1702, 0.1365, 0.7828], ["Ge", 0.8954, 0.6687, 0.7914], ["Mg", 0.0134, 0.8048, 0.7106], ["O", 0.299, 0.6348, 0.7233], ["O", 0.6463, 0.0528, 0.8252], ["O", 0.1242, 0.3229, 0.8101], ["O", 0.8692, 0.3037, 0.6796], ["Mg", 0.5089, 0.8263, 0.6609], ["O", 0.2586, 0.106, 0.6292], ["O", 0.8438, 0.3632, 0.8369], ["O", 0.6281, 0.0586, 0.6656], ["O", 0.6625, 0.024, 0.888], ["O", 0.5158, 0.6583, 0.8073], ["O", 0.6194, 0.1707, 0.714], ["Ge", 0.3082, 0.5749, 0.9342], ["O", 0.0921, 0.9244, 0.6789], ["O", 0.1176, 0.5113, 0.6753], ["N", 0.5129, 0.552, 0.7391], ["Ge", 0.151, 0.9203, 0.9333], ["N", 0.7513, 0.5742, 0.8193], ["O", 0.7639, 0.0752, 0.7257], ["Mg", 0.3194, 0.0292, 0.753], ["Ge", 0.9852, 0.4824, 0.6987], ["O", 0.199, 0.1383, 0.8401], ["O", 0.355, 0.6592, 0.6324], ["Mg", 0.5706, 0.5346, 0.7878], ["O", 0.6765, 0.8677, 0.6316], ["O", 0.0402, 0.2326, 0.9128], ["O", 0.3274, 0.8076, 0.6735], ["Mg", 0.9315, 0.2121, 0.7488], ["O", 0.5088, 0.8004, 0.7589], ["Ge", 0.252, 0.2437, 0.9363], ["O", 0.6991, 0.3283, 0.6311], ["Ge", 0.5536, 0.993, 0.8567], ["N", 0.2007, 0.8281, 0.9591], ["O", 0.4919, 0.4979, 0.6301], ["O", 0.6636, 0.3429, 0.9627], ["N", 0.1773, 0.3504, 0.6313], ["O", 0.8371, 0.5724, 0.8761], ["O", 0.8366, 0.8852, 0.9716], ["O", 0.6061, 0.3551, 0.862], ["Ge", 0.3388, 0.4664, 0.6475], ["O", 0.8117, 0.6335, 0.9585], ["O", 0.3081, 0.4261, 0.8579], ["Mg", 0.4446, 0.621, 0.8455], ["Ge", 0.0216, 0.3131, 0.9425], ["Mg", 0.1863, 0.668, 0.6481], ["Ge", 0.5364, 0.267, 0.7084], ["Ge", 0.364, 0.8686, 0.9396], ["O", 0.9717, 0.9645, 0.6288], ["O", 0.8216, 0.2137, 0.7842], ["O", 0.0896, 0.6744, 0.7158], ["O", 0.1614, 0.3136, 0.7461], ["O", 0.9875, 0.2091, 0.8541], ["O", 0.364, 0.4649, 0.6832], ["Mg", 0.0491, 0.9424, 0.8327], ["Ge", 0.6475, 0.1518, 0.7946], ["O", 0.8718, 0.1608, 0.6277], ["O", 0.893, 0.8231, 0.8574], ["O", 0.3913, 0.3616, 0.7926], ["O", 0.3381, 0.7713, 0.8115], ["O", 0.139, 0.8116, 0.6286], ["Mg", 0.5592, 0.9876, 0.738], ["Ge", 0.1639, 0.275, 0.8452], ["O", 0.3394, 0.4399, 0.9213], ["O", 0.1616, 0.305, 0.9626], ["O", 0.1189, 0.058, 0.9421], ["O", 0.3306, 0.2231, 0.8999], ["Ge", 0.1921, 0.8005, 0.8083], ["Ge", 0.568, 0.166, 0.6496], ["Ge", 0.7124, 0.3966, 0.8312], ["O", 0.3891, 0.2237, 0.7281], ["O", 0.811, 0.6259, 0.6284], ["Ge", 0.1303, 0.9551, 0.6447], ["O", 0.6328, 0.4698, 0.9133], ["O", 0.5904, 0.2707, 0.8068], ["O", 0.1239, 0.4999, 0.9368], ["Ge", 0.4779, 0.6865, 0.728], ["O", 0.9677, 0.4077, 0.7321], ["O", 0.8488, 0.0335, 0.6793], ["Ge", 0.7565, 0.6534, 0.8555], ["Ge", 0.7184, 0.3932, 0.8928], ["Mg", 0.3391, 0.1686, 0.8095], ["O", 0.8352, 0.3412, 0.9037], ["Mg", 0.682, 0.198, 0.9407], ["Ge", 0.2731, 0.7682, 0.7078], ["O", 0.9172, 0.0173, 0.7503], ["O", 0.5191, 0.0005, 0.9578], ["O", 0.7555, 0.5914, 0.7652], ["O", 0.2643, 0.5393, 0.7763], ["O", 0.8127, 0.7459, 0.7153], ["Ge", 0.4063, 0.6966, 0.7882], ["Ge", 0.842, 0.003, 0.6435], ["Ge", 0.5703, 0.8327, 0.8987], ["Mg", 0.8877, 0.2054, 0.888], ["N", 0.3034, 0.9528, 0.9121], ["Ge", 0.8415, 0.5044, 0.644], ["N", 0.3938, 0.75, 0.9148], ["O", 0.6914, 0.799, 0.9116], ["O", 0.4951, 0.236, 0.6717], ["O", 0.5234, 0.0719, 0.7694]]}, "structure_after_r2scan": {"lattice_angstrom": [[9.567, 5.524, 0.0], [-9.567, 5.524, 0.0], [0.0, 0.0, 47.47]], "sites_fractional": [["Ga", 0.9954, 0.495, 0.5888], ["Ga", 0.1622, 0.828, 0.5896], ["Ga", 0.9964, 0.9965, 0.5888], ["Ga", 0.1672, 0.3339, 0.5934], ["Ga", 0.336, 0.6601, 0.5928], ["Ga", 0.3189, 0.1542, 0.5922], ["Ga", 0.4962, 0.4964, 0.5925], ["Ga", 0.6623, 0.8318, 0.5925], ["Ga", 0.4944, 0.0001, 0.5887], ["Ga", 0.6642, 0.3291, 0.5895], ["Ga", 0.8279, 0.6628, 0.5903], ["Ga", 0.8356, 0.1641, 0.5901], ["N", 0.1674, 0.662, 0.5785], ["N", 0.3259, 0.9948, 0.576], ["N", 0.1609, 0.1651, 0.5772], ["N", 0.3333, 0.4978, 0.577], ["N", 0.4971, 0.8321, 0.5785], ["N", 0.4932, 0.3244, 0.5795], ["N", 0.6622, 0.6659, 0.5783], ["N", 0.8285, 0.9945, 0.5771], ["N", 0.6677, 0.1645, 0.5774], ["N", 0.8284, 0.4958, 0.5764], ["N", 0.9952, 0.8284, 0.5768], ["N", 0.9988, 0.3309, 0.5771], ["Ga", 0.168, 0.6663, 0.5367], ["Ga", 0.332, 1.0, 0.5357], ["Ga", 0.1665, 0.1677, 0.5365], ["Ga", 0.333, 0.4996, 0.5367], ["Ga", 0.4995, 0.8323, 0.5369], ["Ga", 0.4981, 0.3322, 0.5372], ["Ga", 0.6655, 0.6667, 0.537], ["Ga", 0.8323, 0.9989, 0.5361], ["Ga", 0.6675, 0.1667, 0.5361], ["Ga", 0.8328, 0.4997, 0.5357], ["Ga", 0.9993, 0.8327, 0.5359], ["Ga", 0.0009, 0.3329, 0.5364], ["N", 0.0, 0.5, 0.5229], ["N", 0.1667, 0.8333, 0.5229], ["N", 0.0, 0.0, 0.5229], ["N", 0.1667, 0.3333, 0.5229], ["N", 0.3333, 0.6667, 0.5229], ["N", 0.3333, 0.1667, 0.5229], ["N", 0.5, 0.5, 0.5229], ["N", 0.6667, 0.8333, 0.5229], ["N", 0.5, 0.0, 0.5229], ["N", 0.6667, 0.3333, 0.5229], ["N", 0.8333, 0.6667, 0.5229], ["N", 0.8333, 0.1667, 0.5229], ["Ga", 0.0, 0.5, 0.4816], ["Ga", 0.1667, 0.8333, 0.4816], ["Ga", 0.0, 0.0, 0.4816], ["Ga", 0.1667, 0.3333, 0.4816], ["Ga", 0.3333, 0.6667, 0.4816], ["Ga", 0.3333, 0.1667, 0.4816], ["Ga", 0.5, 0.5, 0.4816], ["Ga", 0.6667, 0.8333, 0.4816], ["Ga", 0.5, 0.0, 0.4816], ["Ga", 0.6667, 0.3333, 0.4816], ["Ga", 0.8333, 0.6667, 0.4816], ["Ga", 0.8333, 0.1667, 0.4816], ["N", 0.1667, 0.6667, 0.4681], ["N", 0.3333, 1.0, 0.4681], ["N", 0.1667, 0.1667, 0.4681], ["N", 0.3333, 0.5, 0.4681], ["N", 0.5, 0.8333, 0.4681], ["N", 0.5, 0.3333, 0.4681], ["N", 0.6667, 0.6667, 0.4681], ["N", 0.8333, 1.0, 0.4681], ["N", 0.6667, 0.1667, 0.4681], ["N", 0.8333, 0.5, 0.4681], ["N", 0.0, 0.8333, 0.4681], ["N", 1.0, 0.3333, 0.4681], ["Ga", 0.1667, 0.6667, 0.4269], ["Ga", 0.3333, 1.0, 0.4269], ["Ga", 0.1667, 0.1667, 0.4269], ["Ga", 0.3333, 0.5, 0.4269], ["Ga", 0.5, 0.8333, 0.4269], ["Ga", 0.5, 0.3333, 0.4269], ["Ga", 0.6667, 0.6667, 0.4269], ["Ga", 0.8333, 1.0, 0.4269], ["Ga", 0.6667, 0.1667, 0.4269], ["Ga", 0.8333, 0.5, 0.4269], ["Ga", 0.0, 0.8333, 0.4269], ["Ga", 1.0, 0.3333, 0.4269], ["N", 0.0, 0.5, 0.4134], ["N", 0.1667, 0.8333, 0.4134], ["N", 0.0, 0.0, 0.4134], ["N", 0.1667, 0.3333, 0.4134], ["N", 0.3333, 0.6667, 0.4134], ["N", 0.3333, 0.1667, 0.4134], ["N", 0.5, 0.5, 0.4134], ["N", 0.6667, 0.8333, 0.4134], ["N", 0.5, 0.0, 0.4134], ["N", 0.6667, 0.3333, 0.4134], ["N", 0.8333, 0.6667, 0.4134], ["N", 0.8333, 0.1667, 0.4134], ["Ga", 0.0, 0.5, 0.3722], ["Ga", 0.1667, 0.8333, 0.3722], ["Ga", 0.0, 0.0, 0.3722], ["Ga", 0.1667, 0.3333, 0.3722], ["Ga", 0.3333, 0.6667, 0.3722], ["Ga", 0.3333, 0.1667, 0.3722], ["Ga", 0.5, 0.5, 0.3722], ["Ga", 0.6667, 0.8333, 0.3722], ["Ga", 0.5, 0.0, 0.3722], ["Ga", 0.6667, 0.3333, 0.3722], ["Ga", 0.8333, 0.6667, 0.3722], ["Ga", 0.8333, 0.1667, 0.3722], ["N", 0.1667, 0.6667, 0.3587], ["N", 0.3333, 1.0, 0.3587], ["N", 0.1667, 0.1667, 0.3587], ["N", 0.3333, 0.5, 0.3587], ["N", 0.5, 0.8333, 0.3587], ["N", 0.5, 0.3333, 0.3587], ["N", 0.6667, 0.6667, 0.3587], ["N", 0.8333, 1.0, 0.3587], ["N", 0.6667, 0.1667, 0.3587], ["N", 0.8333, 0.5, 0.3587], ["N", 0.0, 0.8333, 0.3587], ["N", 1.0, 0.3333, 0.3587], ["H", 0.3333, 1.0, 0.3372], ["H", 0.1667, 0.1667, 0.3372], ["H", 0.3333, 0.5, 0.3372], ["H", 0.5, 0.8333, 0.3372], ["H", 0.6667, 0.6667, 0.3372], ["H", 0.6667, 0.1667, 0.3372], ["H", 0.8333, 0.5, 0.3372], ["H", 0.0, 0.8333, 0.3372], ["H", 1.0, 0.3333, 0.3372], ["Ga", 0.0037, 0.503, 0.0048], ["Ga", 0.1725, 0.8366, 0.9983], ["Ga", 0.9832, 0.9931, 0.998], ["Ga", 0.1686, 0.3293, 0.0015], ["Ga", 0.3398, 0.6663, 0.0027], ["Ga", 0.3372, 0.1751, 0.9978], ["Ga", 0.5031, 0.5055, 0.0024], ["Ga", 0.6895, 0.8456, 0.9999], ["Ga", 0.504, 0.0012, 0.9983], ["Ga", 0.667, 0.3351, 0.0016], ["Ga", 0.8335, 0.6721, 0.9977], ["Ga", 0.8385, 0.1788, 0.9982], ["N", 0.1717, 0.6705, 0.0138], ["N", 0.339, 0.0064, 0.0119], ["N", 0.1621, 0.1582, 0.0122], ["N", 0.3329, 0.4962, 0.0147], ["N", 0.5113, 0.8384, 0.0125], ["N", 0.5016, 0.3367, 0.0147], ["N", 0.6725, 0.6726, 0.0146], ["N", 0.8382, 0.0186, 0.0157], ["N", 0.6666, 0.1685, 0.013], ["N", 0.8369, 0.505, 0.0131], ["N", 0.0031, 0.8343, 0.0116], ["N", 0.0079, 0.3398, 0.0144], ["Ga", 0.1678, 0.6684, 0.0552], ["Ga", 0.3348, 0.0018, 0.0535], ["Ga", 0.1656, 0.1639, 0.0538], ["Ga", 0.3331, 0.4989, 0.0554], ["Ga", 0.5036, 0.8358, 0.054], ["Ga", 0.4993, 0.3329, 0.055], ["Ga", 0.668, 0.6681, 0.0549], ["Ga", 0.8342, 0.0026, 0.0553], ["Ga", 0.6666, 0.1658, 0.0541], ["Ga", 0.8328, 0.5013, 0.0548], ["Ga", 0.0003, 0.8336, 0.0534], ["Ga", 0.0004, 0.3324, 0.0553], ["N", 0.0, 0.5, 0.0682], ["N", 0.1667, 0.8333, 0.0682], ["N", 0.0, 0.0, 0.0682], ["N", 0.1667, 0.3333, 0.0682], ["N", 0.3333, 0.6667, 0.0682], ["N", 0.3333, 0.1667, 0.0682], ["N", 0.5, 0.5, 0.0682], ["N", 0.6667, 0.8333, 0.0682], ["N", 0.5, 0.0, 0.0682], ["N", 0.6667, 0.3333, 0.0682], ["N", 0.8333, 0.6667, 0.0682], ["N", 0.8333, 0.1667, 0.0682], ["Ga", 0.0, 0.5, 0.1094], ["Ga", 0.1667, 0.8333, 0.1094], ["Ga", 0.0, 0.0, 0.1094], ["Ga", 0.1667, 0.3333, 0.1094], ["Ga", 0.3333, 0.6667, 0.1094], ["Ga", 0.3333, 0.1667, 0.1094], ["Ga", 0.5, 0.5, 0.1094], ["Ga", 0.6667, 0.8333, 0.1094], ["Ga", 0.5, 0.0, 0.1094], ["Ga", 0.6667, 0.3333, 0.1094], ["Ga", 0.8333, 0.6667, 0.1094], ["Ga", 0.8333, 0.1667, 0.1094], ["N", 0.1667, 0.6667, 0.1229], ["N", 0.3333, 1.0, 0.1229], ["N", 0.1667, 0.1667, 0.1229], ["N", 0.3333, 0.5, 0.1229], ["N", 0.5, 0.8333, 0.1229], ["N", 0.5, 0.3333, 0.1229], ["N", 0.6667, 0.6667, 0.1229], ["N", 0.8333, 1.0, 0.1229], ["N", 0.6667, 0.1667, 0.1229], ["N", 0.8333, 0.5, 0.1229], ["N", 0.0, 0.8333, 0.1229], ["N", 1.0, 0.3333, 0.1229], ["Ga", 0.1667, 0.6667, 0.1641], ["Ga", 0.3333, 1.0, 0.1641], ["Ga", 0.1667, 0.1667, 0.1641], ["Ga", 0.3333, 0.5, 0.1641], ["Ga", 0.5, 0.8333, 0.1641], ["Ga", 0.5, 0.3333, 0.1641], ["Ga", 0.6667, 0.6667, 0.1641], ["Ga", 0.8333, 1.0, 0.1641], ["Ga", 0.6667, 0.1667, 0.1641], ["Ga", 0.8333, 0.5, 0.1641], ["Ga", 0.0, 0.8333, 0.1641], ["Ga", 1.0, 0.3333, 0.1641], ["N", 0.0, 0.5, 0.1776], ["N", 0.1667, 0.8333, 0.1776], ["N", 0.0, 0.0, 0.1776], ["N", 0.1667, 0.3333, 0.1776], ["N", 0.3333, 0.6667, 0.1776], ["N", 0.3333, 0.1667, 0.1776], ["N", 0.5, 0.5, 0.1776], ["N", 0.6667, 0.8333, 0.1776], ["N", 0.5, 0.0, 0.1776], ["N", 0.6667, 0.3333, 0.1776], ["N", 0.8333, 0.6667, 0.1776], ["N", 0.8333, 0.1667, 0.1776], ["Ga", 0.0, 0.5, 0.2188], ["Ga", 0.1667, 0.8333, 0.2188], ["Ga", 0.0, 0.0, 0.2188], ["Ga", 0.1667, 0.3333, 0.2188], ["Ga", 0.3333, 0.6667, 0.2188], ["Ga", 0.3333, 0.1667, 0.2188], ["Ga", 0.5, 0.5, 0.2188], ["Ga", 0.6667, 0.8333, 0.2188], ["Ga", 0.5, 0.0, 0.2188], ["Ga", 0.6667, 0.3333, 0.2188], ["Ga", 0.8333, 0.6667, 0.2188], ["Ga", 0.8333, 0.1667, 0.2188], ["N", 0.1667, 0.6667, 0.2323], ["N", 0.3333, 1.0, 0.2323], ["N", 0.1667, 0.1667, 0.2323], ["N", 0.3333, 0.5, 0.2323], ["N", 0.5, 0.8333, 0.2323], ["N", 0.5, 0.3333, 0.2323], ["N", 0.6667, 0.6667, 0.2323], ["N", 0.8333, 1.0, 0.2323], ["N", 0.6667, 0.1667, 0.2323], ["N", 0.8333, 0.5, 0.2323], ["N", 0.0, 0.8333, 0.2323], ["N", 1.0, 0.3333, 0.2323], ["H", 0.3333, 1.0, 0.2538], ["H", 0.1667, 0.1667, 0.2538], ["H", 0.3333, 0.5, 0.2538], ["H", 0.5, 0.8333, 0.2538], ["H", 0.6667, 0.6667, 0.2538], ["H", 0.6667, 0.1667, 0.2538], ["H", 0.8333, 0.5, 0.2538], ["H", 0.0, 0.8333, 0.2538], ["H", 1.0, 0.3333, 0.2538], ["O", 0.9867, 0.8186, 0.9144], ["Mg", 0.4335, 0.4285, 0.8872], ["Mg", 0.7781, 0.9258, 0.7153], ["N", 0.8494, 0.2359, 0.961], ["O", 0.8729, 0.5516, 0.6787], ["O", 0.1004, 0.8183, 0.841], ["O", 0.5204, 0.5277, 0.9644], ["O", 0.0903, 0.9313, 0.7426], ["O", 0.2427, 0.9761, 0.7947], ["O", 0.9237, 0.8557, 0.7946], ["O", 0.5644, 0.6077, 0.8661], ["O", 0.9745, 0.4923, 0.6284], ["Mg", 0.9046, 0.2792, 0.8198], ["O", 0.56, 0.8236, 0.7043], ["Mg", 0.0049, 0.3398, 0.6508], ["O", 0.484, 0.8133, 0.8614], ["O", 0.6434, 0.4521, 0.7097], ["Ge", 0.0102, 0.9866, 0.7664], ["O", 0.3624, 0.6744, 0.9653], ["Mg", 0.9953, 0.7561, 0.8769], ["Ge", 0.2031, 0.3345, 0.7805], ["O", 0.4717, 0.0272, 0.626], ["N", 0.0279, 0.6624, 0.7867], ["Mg", 0.304, 0.3776, 0.7197], ["O", 0.5623, 0.2163, 0.9083], ["Mg", 0.8227, 0.8062, 0.9346], ["O", 0.3673, 0.2383, 0.9607], ["Ge", 0.3948, 0.1179, 0.8951], ["Ge", 0.7248, 0.1686, 0.6972], ["Ge", 0.6656, 0.5941, 0.7298], ["O", 0.3421, 0.9233, 0.7268], ["Mg", 0.0936, 0.5682, 0.7555], ["Ge", 0.6388, 0.4861, 0.9504], ["O", 0.4203, 0.0628, 0.8601], ["O", 0.1379, 0.1366, 0.784], ["Ge", 0.8684, 0.6686, 0.7912], ["Mg", 0.9945, 0.8123, 0.7099], ["O", 0.2794, 0.6425, 0.7236], ["O", 0.6205, 0.0509, 0.8242], ["O", 0.1019, 0.3302, 0.8102], ["O", 0.8591, 0.3097, 0.6804], ["Mg", 0.5021, 0.8382, 0.6609], ["O", 0.2626, 0.1046, 0.6291], ["O", 0.81, 0.3595, 0.8384], ["O", 0.6189, 0.0678, 0.6687], ["O", 0.6421, 0.0276, 0.8874], ["O", 0.4899, 0.6596, 0.8076], ["O", 0.5999, 0.191, 0.7167], ["Ge", 0.2981, 0.5771, 0.9344], ["O", 0.0997, 0.9272, 0.6792], ["O", 0.106, 0.5143, 0.6759], ["N", 0.4926, 0.5599, 0.7405], ["Ge", 0.1394, 0.9211, 0.9334], ["N", 0.7247, 0.5761, 0.8193], ["O", 0.7433, 0.0836, 0.7255], ["Mg", 0.2959, 0.0322, 0.7524], ["Ge", 0.9734, 0.4903, 0.6989], ["O", 0.1741, 0.142, 0.8407], ["O", 0.3504, 0.6602, 0.6326], ["Mg", 0.5436, 0.5369, 0.7872], ["O", 0.6726, 0.8698, 0.6321], ["O", 0.0148, 0.2331, 0.9116], ["O", 0.3155, 0.8093, 0.673], ["Mg", 0.91, 0.2158, 0.7493], ["O", 0.4857, 0.8061, 0.7597], ["Ge", 0.2481, 0.2464, 0.9373], ["O", 0.687, 0.3247, 0.6312], ["Ge", 0.5323, 0.9937, 0.8561], ["N", 0.1904, 0.8294, 0.9592], ["O", 0.4857, 0.4976, 0.6304], ["O", 0.6556, 0.3454, 0.9628], ["N", 0.1715, 0.3545, 0.6319], ["O", 0.8145, 0.5762, 0.8757], ["O", 0.8322, 0.888, 0.9715], ["O", 0.5793, 0.3605, 0.8627], ["Ge", 0.3343, 0.4742, 0.6475], ["O", 0.8028, 0.6356, 0.9587], ["O", 0.2849, 0.4279, 0.8585], ["Mg", 0.4197, 0.6217, 0.8458], ["Ge", 0.0094, 0.3132, 0.9421], ["Mg", 0.1787, 0.6663, 0.6477], ["Ge", 0.5099, 0.2775, 0.707], ["Ge", 0.3534, 0.8712, 0.9395], ["O", 0.9722, 0.9651, 0.6288], ["O", 0.7972, 0.2221, 0.7842], ["O", 0.0713, 0.6806, 0.7152], ["O", 0.1372, 0.3162, 0.7462], ["O", 0.9633, 0.2163, 0.8534], ["O", 0.3559, 0.4745, 0.6834], ["Mg", 0.0227, 0.9473, 0.8325], ["Ge", 0.6217, 0.1545, 0.7946], ["O", 0.8677, 0.1585, 0.6287], ["O", 0.8693, 0.8272, 0.8576], ["O", 0.3654, 0.3618, 0.7927], ["O", 0.3132, 0.7752, 0.812], ["O", 0.133, 0.8096, 0.6284], ["Mg", 0.5365, 0.9893, 0.7384], ["Ge", 0.1395, 0.2792, 0.8453], ["O", 0.3279, 0.4404, 0.9219], ["O", 0.1491, 0.3013, 0.9621], ["O", 0.1134, 0.0619, 0.9431], ["O", 0.3162, 0.2248, 0.9006], ["Ge", 0.1673, 0.8046, 0.8082], ["Ge", 0.5537, 0.1625, 0.6493], ["Ge", 0.6823, 0.3979, 0.8314], ["O", 0.3627, 0.23, 0.7268], ["O", 0.8033, 0.6255, 0.6281], ["Ge", 0.1289, 0.9554, 0.6446], ["O", 0.6178, 0.4747, 0.9138], ["O", 0.5613, 0.27, 0.8074], ["O", 0.1141, 0.5014, 0.9383], ["Ge", 0.4575, 0.6931, 0.7288], ["O", 0.9479, 0.414, 0.7323], ["O", 0.8559, 0.0238, 0.6799], ["Ge", 0.7329, 0.6576, 0.8554], ["Ge", 0.6993, 0.3975, 0.8926], ["Mg", 0.313, 0.1695, 0.8097], ["O", 0.8181, 0.3488, 0.9042], ["Mg", 0.6743, 0.2039, 0.9399], ["Ge", 0.2552, 0.7748, 0.7069], ["O", 0.8893, 0.0192, 0.751], ["O", 0.5093, 0.0019, 0.9578], ["O", 0.7301, 0.5873, 0.7649], ["O", 0.2407, 0.5441, 0.7762], ["O", 0.7943, 0.7525, 0.7161], ["Ge", 0.3816, 0.7003, 0.7886], ["Ge", 0.8403, 0.0005, 0.6447], ["Ge", 0.5564, 0.8367, 0.8981], ["Mg", 0.8653, 0.2125, 0.8874], ["N", 0.2931, 0.9566, 0.9126], ["Ge", 0.8307, 0.5025, 0.6438], ["N", 0.3819, 0.7513, 0.9151], ["O", 0.6814, 0.81, 0.9114], ["O", 0.4771, 0.2323, 0.6706], ["O", 0.4981, 0.0748, 0.7693]]}, "definitions": "The barrier for holes is the channel's valence edge less the insulator's, and that for electrons is the insulator's conduction edge less the channel's. By our own rule, the glass's valence edge passes over one filled level for every 20 anions, which in oxides usually puts it 0.2 to 0.7 eV under the highest, and with nitrogen can put it further. Its conduction edge passes over up to as many empty levels that are spread over fewer than ten atoms.", "run_times": ["r²SCAN and HSE06 on the channel's crystal (4 atoms): 11 s on 16 vCPUs (Intel Xeon).", "melt, quench and vibrations of the glass with PET-MAD, 6 runs (121 atoms): 3,193 to 3,471 s each on 4 vCPUs (AMD EPYC).", "r²SCAN relaxation of the glass in the DFT code, 6 runs (121 atoms): 292 to 993 s each on 16 vCPUs (AMD EPYC, Intel Xeon).", "levels of the glass in the DFT code, once with HSE06 and twice with dielectric-dependent PBE0, 6 runs (121 atoms): 410 to 2,894 s each on 16 vCPUs (AMD EPYC, Intel Xeon).", "melt and quench of the insulator on the channel with PET-MAD, 10 runs (303 atoms): 1,592 to 7,774 s each on 16 vCPUs (AMD EPYC).", "r²SCAN relaxation of the stack in the DFT code, 10 runs (393 atoms): 361 to 806 s each on 16 vCPUs (AMD EPYC, Intel Xeon)."]}